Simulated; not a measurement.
{"formula": "YIn2Al", "space_group": "P4/mmm", "property": "electric field gradients and quadrupole couplings", "method": {"name": "r²SCAN", "program": "dft", "known_error": "In our tests on 74 crystals, 83 quadrupole couplings of various elements lay typically 10% from the measured ones, and within 25% four times in five, though small ones can be far off."}, "notes": ["The gradients are for atoms at rest. Vzz is the tensor's principal value of largest size. A coupling is the size of eQVzz/h, for the isotope's tabulated quadrupole moment Q (Stone, IAEA, INDC(NDS)-0833, 2021).", "Spin–orbit coupling is left out, which can move the gradients at and beside In. In our tests it moved some heavy elements' by next to nothing, and Bi's in Bi₂Se₃ by over half."], "caution": "Some of these results are doubtful; see the notes after them.", "values": {"sites": {"Y": {"Vzz_1e21_V_per_m2": 0.58, "asymmetry": 0.0}, "In": {"Vzz_1e21_V_per_m2": 11.2, "asymmetry": 0.12, "isotope": "115In", "quadrupole_coupling_size_MHz": 210, "highest_NQR_line_MHz": 34.9}, "Al": {"Vzz_1e21_V_per_m2": 2.39, "asymmetry": 0.0, "Vzz_axis": "along c", "isotope": "27Al", "quadrupole_coupling_size_MHz": 8.49, "highest_NQR_line_MHz": 2.55}}}, "structure": {"cell": {"a": 4.477, "c": 4.532}, "sites": [["Y", "1a", 0, 0, 0], ["In", "2e", 0, 0.5, 0.5], ["Al", "1c", 0.5, 0.5, 0]], "relaxed_in": "r²SCAN", "starting_structure": "a calculated one from the Alexandria database"}, "ground_state": {"method": "r²SCAN", "program": "dft", "energy_above_hull_meV_per_atom": 55, "magnetic_order": "none"}, "notes_on_the_results": {"notes": ["By Löwdin's projections, Al's p orbital along the axis of Vzz holds 0.56 electrons, and the two across it 0.73 each on average. These counts move charge from anions to cations, so they compare only between sites with like neighbours, and to about 0.03 electron. In our tests an imbalance of under 0.2 electron followed the gradient poorly.", "At Y and In, a coarser mesh of k-points may change the gradient by up to a quarter, or by 0.04 × 10²¹ V/m² where it is small."]}, "run_times": {"this_property": ["r²SCAN single point with electric field gradients (4 atoms, 11,016 k-points): 13 s on 16 vCPUs (AMD EPYC).", "r²SCAN single point with electric field gradients (4 atoms, 4,312 k-points): 17 s on 4 vCPUs (AMD EPYC).", "r²SCAN single point (4 atoms, 2,304 k-points): 12 s on 4 vCPUs (AMD EPYC).", "Together these used 5.4 vCPU-minutes."]}}